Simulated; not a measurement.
{"formula": "CeRhIn5", "space_group": "P4/mmm", "property": "relaxed structure and ground state", "method": {"name": "B3LYP", "program": "dft", "in_general": "The crystal is relaxed with density functional theory in a plane-wave PAW code, using B3LYP, a hybrid functional that was fitted to molecules, with a fifth of exact exchange, with spin. DFT starts from a learned potential's guess (PET-MAD or PET-OMat) where that lies near the starting structure, and from the starting structure too where the guess goes far. A few collinear magnetic orders are tried wherever a moment survives, and the relaxation keeps the starting symmetry unless such an order lowers it. All this is at 0 K, for perfectly ordered crystals, without zero-point energy, spin–orbit coupling, a Hubbard U or long-range dispersion forces. Here r²SCAN relaxes each crystal first and searches its magnetic orders. B3LYP then relaxes it again on a coarser k-mesh, and its energy is corrected to the usual mesh by the change that r²SCAN shows between the two. In HSE06, where we tested it, that leaves an error of about 2 meV per atom in an insulator, and up to 20 in a metal. Where both functionals give a crystal no moments and a gap of over 0.15 eV, and r²SCAN shows that the coarser mesh displaces its structure, that is corrected in the same way.", "caveats": ["Elemental Ce has several states of the f electrons in B3LYP, and we haven't checked that the lowest is found. So a formation energy is less sure than usual."]}, "notes": ["Ce's 4f electrons are in the valence. Functionals often place such levels poorly, and we haven't tested B3LYP on them.", "B3LYP began from r²SCAN's result, and ran on a coarser k-mesh. Its energy is corrected to the usual mesh by the change that r²SCAN shows between the two, which in a metal leaves it uncertain by 5 to 20 meV per atom.", "Elemental Ce has several states of the f electrons in B3LYP, and we haven't checked that the lowest is found. So a formation energy is less sure than usual."], "structure": {"cell": {"a": 4.768, "c": 7.715}, "sites": [["Ce", "1a", 0, 0, 0], ["Rh", "1b", 0, 0, 0.5], ["In", "1c", 0.5, 0.5, 0], ["In", "4i", 0, 0.5, 0.3059]], "relaxed_in": "B3LYP", "starting_structure": "a calculated one from the Materials Project", "before_relaxation": {"space_group": "P4/mmm", "cell": {"a": 4.696, "c": 7.536}, "sites": [["Ce", "1a", 0, 0, 0], ["Rh", "1b", 0, 0, 0.5], ["In", "1c", 0.5, 0.5, 0], ["In", "4i", 0, 0.5, 0.3048]]}}, "values": {"volume_Å3_per_atom": 25.06, "density_g_per_cm3": 7.74, "formation_energy_eV_per_atom": -0.577, "band_gap_eV": 0.0, "magnetic_order": "ferromagnetic", "net_spin_moment_μB_per_formula_unit": 1.03, "largest_atomic_spin_moment_μB": 1.0}, "notes_on_the_results": {"notes": ["Relaxed CeRhIn₅: space group P4/mmm, 7 atoms in the primitive cell, 25.06 Å³ per atom, 7.74 g/cm³", "Neighbours: Ce has 12 In (8 at 3.35 and 4 at 3.37 Å). Rh has 8 In at 2.82 Å [cube]. In1 has 8 In at 3.35 Å and 4 Ce at 3.37 Å [cuboctahedron]. In2 has 2 Rh at 2.82 Å, 7 In (1 at 2.99, 2 at 3.35 and 4 at 3.37 Å) and 2 Ce at 3.35 Å. The shortest Ce–Rh distance is 3.86 Å.", "Formation energy: −0.577 eV per atom, from double hcp Ce (space group P6_3/mmc, ferromagnetic in the lowest state that our search found in B3LYP; B3LYP puts this form 18 meV per atom lower than fcc Ce), fcc Rh (space group Fm-3m) and tetragonal In (space group I4/mmm).", "Magnetism: undecided, since B3LYP can't rank its best parallel and opposed orders. The results here are for the one that is ferromagnetic, with a net moment of 1.03 μB per formula unit (μ₀M = 0.068 T). The moments within atomic spheres, whose radii are about 0.4 of each atom's shortest bond and so grow with it, are Ce 1.00 μB. r²SCAN searched the magnetic orders from seven collinear starts, and its best with opposed spins was then relaxed in B3LYP too. In B3LYP that lies 3.4 meV per Ce above parallel spins, give or take 140 on these k-meshes, which is too little to rank them. In r²SCAN itself, the best order with opposed spins lies 11.6 meV per Ce below parallel spins.", "r²SCAN had relaxed the crystal to 23.62 Å³ per atom.", "Band gap (B3LYP): none, so it is a metal."]}, "run_times": {"this_calculation": ["r²SCAN single point, 11 runs: from 24 s (7 atoms, 192 k-points, light settings) to 13 min (14 atoms, 128 k-points, spin-polarised, light settings) on 4 vCPUs (Intel Xeon), summing to 52 min.", "r²SCAN single point, 4 runs (spin-polarised): from 56 s to 3.2 min (both of those: 14 atoms, 256 k-points) on 16 vCPUs, summing to 7.3 min.", "r²SCAN relaxation (7 atoms, 256 k-points, spin-polarised, 5 steps): 2.0 min on 16 vCPUs (AMD EPYC).", "B3LYP single point, 4 runs (spin-polarised): from 84 s (7 atoms, 64 k-points) to 6.7 min (14 atoms, 32 k-points) on 16 vCPUs, summing to 17 min.", "PBEsol+U single point, 4 runs (spin-polarised): from 10 s (7 atoms, 18 k-points) to 23 s (14 atoms, 9 k-points) on 4 vCPUs (Intel Xeon), summing to 60 s.", "PBEsol+U search for the lowest filling of the orbitals, 2 runs (spin-polarised, light settings): 15 s (7 atoms, 18 k-points) and 28 s (14 atoms, 9 k-points) on 4 vCPUs (Intel Xeon).", "B3LYP relaxation, 2 runs (spin-polarised, 5 steps): 5.5 min (7 atoms, 64 k-points) and 43 min (14 atoms, 32 k-points) on 16 vCPUs.", "Together these used 24 vCPU-hours."]}}